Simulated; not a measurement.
{"formula": "NaCdP", "space_group": "Pnma", "property": "band gap under pressure", "method": {"name": "r²SCAN, from cells of slightly less and more volume with the shape and atoms relaxed, at 0 K", "program": "our DFT code", "known_error": "In our tests of r²SCAN on nine mostly stiff crystals without moments, the gap's dE/d ln V was on average 1.0 eV from the measured one and its dE/dP 7 meV per GPa, though a soft crystal's error per GPa can be many times that."}, "structure": {"cell": {"a": 7.385, "b": 4.344, "c": 7.816}, "sites": [["Na", "4c", 0.0175, 0.25, 0.1734], ["Cd", "4c", 0.1535, 0.25, 0.5761], ["P", "4c", 0.2811, 0.25, 0.8919]], "relaxed_in": "r²SCAN", "starting_structure": "a calculated one from the Open Quantum Materials Database"}, "values": {"gap_slope_with_pressure_meV_per_GPa": 72.9, "gap_slope_with_log_volume_eV": -3.62, "least_direct_gap_slope_with_log_volume_eV": -3.62, "hydrostatic_bulk_modulus_GPa": 49.6}, "ground_state": {"method": "r²SCAN", "program": "our DFT code", "energy_above_hull_meV_per_atom": 0, "band_gap_eV": 0.65, "magnetic_order": "none"}, "notes_on_the_results": {"notes": ["With 2% less and more volume (steps of 0.02 in ln V), and the shape and atoms relaxed, the pressure changes by +1.03 and −0.95 GPa, which is a bulk modulus of 49.6 GPa. Each 1% of volume changes a by 0.45%, b by 0.33% and c by 0.22%.", "The r²SCAN gap changes by +73 meV when squeezed and by −72 meV when stretched, so dE/d ln V is −3.62 eV and dE/dP is 72.9 meV per GPa.", "The gap stays direct, so the least direct gap has nearly the same slope.", "The remaining notes are on the crystal's structure and ground state.", "An estimate puts this formula's other structure higher. It rests on a stored DFT result in ABINIT's r²SCAN, shifted by a fit to the scale of our DFT code's r²SCAN. Only the shift depends on a structure that a learned potential relaxed.", "At its size, the gap in r²SCAN is typically 20 to 40% too narrow, by our tests, and can be under half the real one."]}, "run_times": {"this_property": ["Our DFT code, r²SCAN relaxation in a fixed cell, 6 runs (12 atoms, 160 k-points): from 9 s (2 steps) to 25 s (4 steps) on 16 vCPUs (Intel Xeon), summing to 86 s.", "Our DFT code, r²SCAN single point with band energies, 3 runs (12 atoms, 90 k-points): from 29 s (bands at 47 k-points) to 31 s (bands at 54 k-points) on 4 vCPUs (Intel Xeon), summing to 89 s.", "Together these used 29 vCPU-minutes."]}}